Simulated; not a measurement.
{"formula": "Rb2Be2Si2O7", "space_group": "Pnn2", "property": "surface energy and band edges", "of": {"face": "(0 1 1)", "terminations": ["half a plane of O, with Be at 0.97 Å beneath it as cut", "half a plane of O, with RbSiO at 1.39 Å beneath it as cut"]}, "method": {"name": "r²SCAN on a slab", "program": "dft"}, "notes": ["The cut leaves half of one plane on each side, and a face that ends in a whole plane can have very different values.", "The cut breaks 15.9 Rb–O (2.86 to 3.48 Å), 1.6 Be–O (1.53 Å) and 1.6 Si–O (1.61 Å) bonds per nm², besides 1.6 Rb–O (3.56 Å) contacts, for the two new faces together.", "The slab's two sides differ, so its energy and stress are their means, and any pair of numbers is in the order of the terminations.", "The slab is bare and stoichiometric. A learned potential (PET-OMat) chose its cut.", "The remaining notes are on the crystal's structure and ground state.", "The gap in r²SCAN is typically 20 to 30% too narrow, by our tests."], "caution": "Some of these results are doubtful; see the notes after them.", "structure": {"cell": {"a": 5.146, "b": 8.307, "c": 8.917}, "sites": [["Rb", "2a", 0, 0, 0], ["Rb", "2b", 0, 0.5, 0.0518], ["Be", "4c", 0.0026, 0.257, 0.6869], ["Si", "4c", 0.0022, 0.1976, 0.3561], ["O", "2a", 0, 0, 0.3665], ["O", "4c", 0.0765, 0.2634, 0.5208], ["O", "4c", 0.215, 0.2461, 0.8064], ["O", "4c", 0.2166, 0.2499, 0.2334]], "relaxed_in": "r²SCAN", "starting_structure": "a calculated one from the Materials Project", "slab": {"atoms": 156, "thickness_A": 18.2, "surface_cell": {"a": 10.29, "b": 12.19, "gamma": 90.0}}}, "values": {"mean_surface_energy_J_per_m2": null, "ionisation_energy_eV": null, "electron_affinity_eV": null}, "ground_state": {"method": "r²SCAN", "program": "dft", "energy_above_hull_meV_per_atom": 2, "magnetic_order": "none"}, "notes_on_the_results": {"notes": ["As cut, the slab has an electric field inside, from a polar cut or from charge that passes between its sides, and it wasn't relaxed. Another termination of this face needn't have one. Such a field tilts a slab's levels, and makes its energy depend on its thickness. So its figures are unreliable, and none is given as a value."], "on_the_method": {"known_error": "None applies, since it gives no value."}}, "run_times": {"this_property": ["The learned potential PET-OMat, first guess at the structure, which DFT may not use (26 atoms): 10 s on 4 vCPUs (AMD EPYC).", "The learned potential PET-OMat, screening and relaxations of candidate slabs, 5 runs: from 3.8 min (at most 128 atoms, 1 face) to 16 min (at most 128 atoms, 13 faces) on 16 vCPUs, summing to 35 min.", "r²SCAN single point, 16 runs: from 16 s (52 atoms, 6 k-points, cell with vacuum) to 7.2 min (156 atoms, 30 k-points, cell with vacuum) on 16 vCPUs, summing to 34 min.", "r²SCAN single point, 4 runs: from 16 s (26 atoms, 36 k-points) to 33 s (52 atoms, 16 k-points) on 4 vCPUs (AMD EPYC), summing to 95 s.", "r²SCAN relaxation in a fixed cell, 5 runs (cell with vacuum): from 34 s (52 atoms, 8 k-points, 6 steps) to 1.8 min (104 atoms, 4 k-points, 13 steps) on 16 vCPUs (AMD EPYC), summing to 5.8 min.", "r²SCAN single point with band energies, 2 runs (cell with vacuum): 86 s (78 atoms, 12 k-points, bands at 29 k-points) and 1.8 min (104 atoms, 9 k-points, bands at 20 k-points) on 16 vCPUs (AMD EPYC).", "r²SCAN single point with band energies, 2 runs (26 atoms, bands at 1 k-point): 14 s (16 k-points) and 15 s (24 k-points) on 4 vCPUs (AMD EPYC).", "HSE06 single point with band energies (26 atoms, 16 k-points, bands at 1 k-point): 30 s on 16 vCPUs (AMD EPYC).", "HSE06 single point (52 atoms, 6 k-points, cell with vacuum): 63 s on 16 vCPUs (AMD EPYC).", "Together these used 21 vCPU-hours.", "These runs were for 6 cuts of its faces together."]}}